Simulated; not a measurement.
{"formula": "Rb4NaCd3F12", "space_group": "Im-3m", "property": "relaxed structure and formation energy", "method": {"name": "r²SCAN", "program": "dft", "known_error": "On oxides and halides in our tests, it missed measured formation enthalpies by 0.07 eV per atom and volumes by 1% on average. Its competing phases and elements may have used any of our builds. Put on one zero, their energies agreed within 0.13 meV per atom in nine of ten, but about one magnetic run in fifty ended in another state."}, "notes": ["A learned potential took the relaxation's first steps, and DFT finished it. No distortion of lower symmetry was looked for, except any that an order of spins or orbitals brings, so the crystal may be unstable against one.", "The hull is built from a list of measured and predicted phases of these elements, in the same method. Most of those were relaxed by a learned potential and then loosely by DFT, which in a few left the potential's cell as it was.", "The states at the Fermi level are averaged over about 0.1 eV.", "A label such as F1 counts that element's sites, in the structure's order.", "The formation energy is relative to bcc Rb, bcc Na, hcp Cd and F₂ molecules.", "Our list of phases has no other structure of this formula, so none was compared.", "Without a U, r²SCAN can turn an insulating oxide or halide with moments into a metal.", "r²SCAN can give a metal moments that are too large, or that the real one lacks, and can choose the wrong order."], "caution": "Some of these results are doubtful; see the notes after them.", "values": {"formation_energy_eV_per_atom": -2.641, "energy_above_hull_meV_per_atom": 0, "cohesive_energy_eV_per_atom": 3.53, "band_gap_eV": 0.0, "states_at_fermi_level_per_eV_per_atom": 0.31, "unenhanced_sommerfeld_coefficient_mJ_per_K2_per_mol_of_atoms": 0.73, "density_g_per_cm3": 4.58, "volume_Å3_per_atom": 16.86, "magnetic_order": "ferromagnetic", "kind_of_order_is_decided_in_this_method": false, "net_moment_μB_per_formula_unit": 1.0, "dimensions_of_bonding": 3, "is_polar": false, "nearest_neighbours_Å": {"Cd–F": 2.13, "Na–F": 2.26, "Rb–F": 3.1}, "neighbours": {"Rb": "12 F at 3.10 Å [RbF₁₂ cuboctahedron]", "Na": "6 F at 2.26 Å [NaF₆ octahedron]", "Cd": "6 F (2 at 2.13 and 4 at 2.19 Å) [CdF₆ octahedron]", "F1": "2 Cd at 2.19 Å (180° apart) and 4 Rb at 3.10 Å", "F2": "1 Cd at 2.13 Å, 1 Na at 2.26 Å and 4 Rb at 3.10 Å"}, "shortest_distances_of_other_pairs_Å": {"Rb–Na": 3.8, "Rb–Cd": 3.8}, "lowest_mixture_of_other_formulas": [{"formula": "Rb3NaCd2F9", "space_group": "P-3m1", "share_of_atoms": 0.75, "formation_energy_eV_per_atom": -2.614, "structure_is_from": "Alexandria"}, {"formula": "RbCdF3", "space_group": "Pm-3m", "share_of_atoms": 0.25, "formation_energy_eV_per_atom": -2.712, "structure_is_from": "the Materials Project"}], "energy_above_that_mixture_meV_per_atom": -2}, "structure": {"cell": {"a": 8.769}, "sites": [["Rb", "8c", 0.25, 0.25, 0.25], ["Na", "2a", 0, 0, 0], ["Cd", "6b", 0, 0.5, 0.5], ["F", "12d", 0.25, 0, 0.5], ["F", "12e", 0.2576, 0, 0]], "relaxed_in": "r²SCAN", "before_relaxation": {"source": "a calculated one from the Alexandria database", "space_group": "Im-3m", "cell": {"a": 8.955}, "sites": [["Rb", "8c", 0.25, 0.25, 0.25], ["Na", "2a", 0, 0, 0], ["Cd", "6b", 0, 0.5, 0.5], ["F", "12d", 0.25, 0, 0.5], ["F", "12e", 0.2583, 0, 0]]}}, "notes_on_the_results": {"notes": ["A rougher run with slight opposed spins ended close enough in energy to parallel spins that those may not be the lowest, so the kind of order isn't decided.", "Through its 6 F, Na shares corners with 6 Cd. Through its 6 F, Cd shares corners with 2 Na and 4 Cd (Cd–F–Cd 180°). That count leaves out Rb.", "The relaxed crystal is itself among the listed phases, one from Alexandria.", "Its Fermi level lies about 0.1 eV below a gap of about 4.8 eV, with 1 hole between them for every 20 atoms. A functional without exact exchange, or a high symmetry, can spread out a carrier that the real crystal traps."]}, "run_times": {"relaxation_and_ground_state": ["The learned potential PET-MAD, first guess at the structure, which DFT may not use (20 atoms): 9 s on 4 vCPUs (AMD EPYC).", "r²SCAN single point, 6 runs (20 atoms): from 9 s (4×4×4 k-mesh, light settings) to 25 s (7×7×7 k-mesh) on 4 vCPUs (Intel Xeon), summing to 98 s.", "r²SCAN single point, 3 runs (spin-polarised): from 8 s to 36 s (both of those: 40 atoms, 32 k-points, light settings) on 16 vCPUs (Intel Xeon), summing to 58 s.", "r²SCAN relaxation (20 atoms, 5×5×5 k-mesh, spin-polarised, 5 steps): 15 s on 16 vCPUs (Intel Xeon).", "r²SCAN single point with band energies, 2 runs (20 atoms, 7×7×7 k-mesh, spin-polarised): 7 s (bands at 11 k-points) and 17 s (bands at 47 k-points) on 16 vCPUs.", "Together these used 33 vCPU-minutes."]}}